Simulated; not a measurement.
{"formula": "Na3Al2(PO4)2F3", "space_group": "Cmc2_1", "property": "spin–orbit splittings at the band edges", "method": {"name": "r²SCAN with spin–orbit coupling", "program": "dft", "known_error": "In our tests on 11 semiconductors with no atom heavier than tellurium, r²SCAN's split-off energies were typically 5% under the measured ones (in Carrier and Wei, arXiv:cond-mat/0403409), while its gaps are usually too narrow, and its spin splittings have had only one test against measurement (Sakano et al., arXiv:1205.3005)."}, "notes": ["The bands, and so the gap, were made self-consistent with spin–orbit coupling, with no atom moved.", "Coordinates of k are in the reciprocal axes of the conventional cell.", "The remaining notes are on the crystal's structure and ground state.", "The gap in r²SCAN is typically 20 to 30% too narrow, by our tests."], "values": {"r²SCAN_gap_without_the_coupling_eV": 5.61, "r²SCAN_gap_with_the_coupling_eV": 5.61, "valence_top_at": "zone-boundary point k = (1, 0, 0)", "conduction_bottom_at": "Γ", "valence_spin_splitting_meV": 0, "valence_spin_splitting_coefficient_α_eV_Å": "under 0.05", "conduction_spin_splitting_meV": 0, "conduction_spin_splitting_coefficient_α_eV_Å": "under 0.05"}, "structure": {"cell": {"a": 10.373, "b": 8.785, "c": 8.77}, "sites": [["Na", "4a", 0, 0.025, 0], ["Na", "4a", 0, 0.2734, 0.2321], ["Na", "4a", 0, 0.3745, 0.8582], ["Al", "8b", 0.1788, 0.2542, 0.5163], ["P", "8b", 0.2466, -0.0022, 0.7615], ["O", "8b", 0.1604, 0.0953, 0.6595], ["O", "8b", 0.158, 0.1034, 0.3589], ["O", "8b", 0.1611, 0.3987, 0.6684], ["O", "8b", 0.1654, 0.4049, 0.3634], ["F", "4a", 0, 0.2522, 0.5087], ["F", "8b", 0.1451, 0.2451, 0.0177]], "relaxed_in": "r²SCAN", "starting_structure": "a calculated one from the Materials Project"}, "ground_state": {"method": "r²SCAN", "program": "dft", "energy_above_hull_meV_per_atom": 6, "magnetic_order": "none"}, "notes_on_the_results": {"notes": ["Without the coupling, neither edge is a threefold level that lies clear of the other bands, so no split-off energy is given.", "Spins at the valence edge: the band's two branches lie within 1 meV of each other. Near the zone-boundary point k = (1, 0, 0) they have no splitting that is linear in k, or one with a coefficient under 0.05 eV Å.", "Spins at the conduction edge: the band's two branches lie within 1 meV of each other. Near Γ they have no splitting that is linear in k, or one with a coefficient under 0.05 eV Å."]}, "run_times": {"this_property": ["r²SCAN+SOC single point with band energies (36 atoms, 32 k-points, with a search for the band edges over many further k-points): 2.4 min on 16 vCPUs (Intel Xeon)."]}}